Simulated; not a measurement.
{"formula": "CoCrV4O12", "space_group": "P1", "property": "lattice thermal conductivity", "of": {"temperature_K": 300}, "method": {"name": "the phonons' Boltzmann equation with three-phonon, four-phonon and isotope scattering but none by spins, and wave-like tunnelling between branches, on forces from r²SCAN+U", "program": "The DFT code, phono3py 4.13 and FourPhonon 1.3, with our own scripts for the force constants", "known_error": "Our test against measurement left out runs that failed such a check."}, "notes": ["The crystal is taken as perfectly ordered, and any mixing of its elements on one kind of site, as in a solid solution, would usually lower the conductivity, and greatly if their masses differ widely.", "The forces are those of the ferrimagnetic state that was calculated, at 0 K. Heat that the spins carry is left out, and so is their scattering of phonons. That scattering would lower the lattice's part, above all where the spins are disordered. In our test at 300 K, MnF₂, MnO and MnTe, and NiO and Fe₂O₃ with a U, came out at 0.7 to 1.4 times their measured conductivities, but Cr₂O₃ at 3.4 times.", "An element's sites are numbered in the order in which the structure lists them.", "Wavevectors q are in the reciprocal axes of the conventional cell.", "The remaining notes are on the crystal's structure and ground state.", "In our tests on oxides, the gap in r²SCAN with a U missed measured ones by 0.5 eV on average, and was about as often too wide as too narrow.", "r²SCAN+U can choose the wrong magnetic order, or give one to a crystal that really has none.", "With a U, an order of the d orbitals can distort a crystal far more than it really does."], "caution": "Some of these results are doubtful; see the notes after them.", "structure": {"cell": {"a": 5.704, "b": 6.631, "c": 6.71, "alpha": 83.75, "beta": 75.36, "gamma": 74.58}, "sites": [["Co", "1a", 0, 0, 0], ["Cr", "1a", 0.5114, 0.166, 0.8267], ["V", "1a", 0.0195, 0.8805, 0.5238], ["V", "1a", 0.0247, 0.4751, 0.1045], ["V", "1a", 0.5216, 0.2855, 0.3037], ["V", "1a", 0.5296, 0.6941, 0.7028], ["O", "1a", 0.0081, 0.704, 0.9697], ["O", "1a", 0.0202, 0.9998, 0.2969], ["O", "1a", 0.1473, 0.2652, 0.9423], ["O", "1a", 0.2201, 0.4527, 0.2677], ["O", "1a", 0.3281, 0.7467, 0.5339], ["O", "1a", 0.4297, 0.8833, 0.8766], ["O", "1a", 0.4688, 0.171, 0.544], ["O", "1a", 0.542, 0.4554, 0.81], ["O", "1a", 0.6198, 0.1245, 0.0882], ["O", "1a", 0.7311, 0.4597, 0.2471], ["O", "1a", 0.8293, 0.7022, 0.5592], ["O", "1a", 0.8856, 0.0549, 0.7122]], "relaxed_in": "r²SCAN+U (U = 2.3 eV on Co, 1 eV on Cr and 1 eV on V)", "starting_structure": "a calculated one from the Alexandria database"}, "values": {"conductivity_W_per_m_K": null}, "ground_state": {"method": "r²SCAN+U", "program": "dft", "energy_above_hull_meV_per_atom": 49, "magnetic_order": "ferrimagnetic", "kind_of_order_is_decided_in_this_method": false}, "notes_on_the_results": {"notes": ["Those differ slightly, which adds to the error of any difference between the runs, and can by itself fail a check.", "The conductivity isn't settled, since the fitted force constants miss the cubic forces by 25.7%, where the limit is 25%. That is a failure of the fit, which in a magnet or a metal can come of the electrons changing their state as the atoms move.", "The solution itself came to 1.75 W/(m K), as a mean over directions. That and the figures below may be far off, and count as no values. The force constants were fitted to the forces in 286 randomly displaced supercells, with Born charges found by perturbation theory with PBEsol+U, on the crystal as relaxed in that, with a U of 3.32 eV on Co, 2.8 eV on Cr and 2.4 eV on V.", "By direction, the solution came to 1.98 W/(m K) along a, 1.69 along b and 1.68 along c, and its principal values are 1.31, 1.87 and 2.07. The lowest lies 42° from the normal to a and b.", "The heat capacity is 2.32 MJ/(m³ K). In displacements as large as classical thermal motion's, the cubic forces are 17% of the harmonic ones. The strongest bonds set that figure, which says little of a loosely held atom. Over all the modes, most of which carry little heat, the phonons' widths are on average 3.9% of their frequencies. Four-phonon collisions make 21% of the scattering of those that carry the heat.", "Half of the heat is carried by phonons below 53 cm⁻¹, and nine tenths below 244, in a spectrum that reaches 989. Half is carried by free paths of over 7.7 nm, in modes that hold 0.87% of the heat capacity. Half is carried by phonons that are faster than 2.6 km/s, and half by those that live longer than 2.7 ps. These medians follow whichever modes still carry the heat, so more scattering can raise them.", "By frequency, in steps of 50 cm⁻¹ from zero, the shares of the heat are 45, 27, 9, 6, 3, 2, 2 and 1%, with 5% above 400. By branch, counted from the lowest at each wavevector, the first 6 carry 23, 24, 18, 4, 4 and 3%, and the other 48 together 24%.", "These are the 8 modes with the largest shares of the heat on this mesh of 441 wavevectors, each with its number of equivalent wavevectors, its frequency, speed and lifetime, and their joint share: branch 3 at q = (0, 1/7, 0), ×2, 45 cm⁻¹, 5.4 km/s, 11 ps, 3.9%; branch 1 at q = (0, 1/7, 0), ×2, 20 cm⁻¹, 3.2 km/s, 23 ps, 2.8%; branch 2 at q = (1/9, 0, 0), ×2, 24 cm⁻¹, 3.0 km/s, 25 ps, 2.5%; branch 3 at q = (0, 0, 1/7), ×2, 39 cm⁻¹, 5.0 km/s, 7.7 ps, 2.3%; branch 2 at q = (0, 0, 1/7), ×2, 24 cm⁻¹, 3.2 km/s, 18 ps, 2.3%; branch 1 at q = (1/9, 0, 0), ×2, 16 cm⁻¹, 3.3 km/s, 19 ps, 2.3%; branch 1 at q = (0, 0, 1/7), ×2, 19 cm⁻¹, 2.8 km/s, 25 ps, 2.3%; branch 2 at q = (0, 1/7, 0), ×2, 22 cm⁻¹, 3.0 km/s, 16 ps, 1.8%. The modes nearest Γ also stand for the longer waves that the mesh misses, so their shares, and those of the lowest frequencies, depend on the mesh. The four-phonon rates are sampled at random, so the lifetime and share of a mode that is scattered mostly that way can be far off.", "It would be 22% higher without four-phonon scattering, the same with one isotope of each element, and the same by relaxation times, which treat every collision as resisting the flow. Tunnelling between modes gives 30% of it, or 0.52 W/(m K), which is left out of the shares of the heat above. Our own correction for the longest sound waves, which phono3py's mesh samples poorly, gives 11% of the conductivity. In grains of 100 nm, whose walls scatter every phonon, it is 1.56 W/(m K), or 89% as much. That includes 0.53 W/(m K) of tunnelling, which was calculated again with the walls' scattering added to the modes' widths. Of the heat in those grains, tunnelling aside, half is carried below 62 cm⁻¹ and nine tenths below 275, and the lowest three branches carry 59%. With tunnelling, the conductivity within such a grain is 1.79 W/(m K) along a, 1.48 along b and 1.49 along c. Tunnelling isn't calculated again for the mean values without four-phonon scattering and with one isotope of each element, but is held at 0.52 W/(m K).", "By the fitted force constants, the lowest optical mode at Γ is 79 cm⁻¹, with 67% of its kinetic energy on O (19% on O10 and 13% on O4) and 24% on V (11% on V3); and the lowest mode of the waves that double the cell, at q = (0, 1/2, 1/2), is 20 cm⁻¹, with 59% of its kinetic energy on O and 40% on V (11% on V3 and 10% on V1). Under 40 cm⁻¹ the fit can be off by tens of cm⁻¹, and can hide a weak instability. A mode can be low because its atoms are heavy, so these shares needn't show which atom is held most loosely.", "A separate calculation of its harmonic spectrum, by frozen waves, found no imaginary mode at its own wavevectors.", "The remaining notes are on the crystal's structure and ground state.", "The crystal's relaxation began in space group C2 with 18 atoms in the primitive cell, and didn't keep that symmetry.", "The magnetic order is undecided, since the lowest states are too close to rank with confidence."]}, "run_times": {"this_property": ["Drawing of randomly displaced supercells: 6 s on 4 vCPUs (AMD EPYC).", "r²SCAN+U single point, 271 runs (spin-polarised): from 58 s (54 atoms, 32 k-points) to 49 min (90 atoms, 32 k-points) on 16 vCPUs, summing to 41 h.", "r²SCAN+U single point, 20 runs (spin-polarised): from 5.6 min (54 atoms, 32 k-points) to 70 min (90 atoms, 3×3×3 k-mesh) on 16 vCPUs, summing to 9.6 h.", "r²SCAN+U single point, 9 runs (spin-polarised): from 27 min (72 atoms, 3×3×3 k-mesh) to 5.0 h (90 atoms, 18 k-points) on 32 vCPUs (Intel Xeon), summing to 10 h.", "r²SCAN+U single point, with its SCF unconverged, 8 runs (spin-polarised): from 18 min (72 atoms, 3×3×3 k-mesh) to 57 min (90 atoms, 18 k-points) on 16 vCPUs, summing to 4.2 h.", "PBEsol+U single point, 12 runs (18 atoms, 36 k-points, spin-polarised): from 34 s (light settings) to 65 s on 4 vCPUs (Intel Xeon), summing to 9.9 min.", "PBEsol+U single point, 2 runs (18 atoms, spin-polarised): 22 s (175 k-points) and 96 s (256 k-points) on 16 vCPUs.", "PBEsol+U search for the lowest filling of the orbitals, 2 runs (18 atoms, 12 k-points, spin-polarised, light settings): 45 s to 4.1 min each on 4 vCPUs (Intel Xeon).", "PBEsol+U relaxation (18 atoms, 80 k-points, spin-polarised, 8 steps): 98 s on 16 vCPUs (Intel Xeon).", "PBEsol+U single point with band energies, 3 runs (18 atoms, 175 k-points, spin-polarised): from 18 s (bands at 15 k-points) to 95 s (bands at 298 k-points) on 16 vCPUs, summing to 2.2 min.", "PBEsol+U DFPT permittivity and Born charges with their ground state (18 atoms, 175 k-points, 288-point k-mesh for the field's response in a reduced basis, spin-polarised): 27 min on 16 vCPUs (Intel Xeon).", "phono3py and FourPhonon, phonon Boltzmann transport with three-phonon scattering and randomly sampled four-phonon processes, after a fit of force constants to given forces (18 atoms, 441 three-phonon q-points): 30 min on 32 vCPUs (Intel Xeon).", "Together these used 1218 vCPU-hours."]}}